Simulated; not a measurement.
{"formula": "NaMnInCl4", "space_group": "P2_1/m", "property": "band gap", "method": {"name": "HSE06, without phonons or spin–orbit coupling", "program": "dft"}, "notes": ["Whether the gap is direct is judged in the zone of the magnetic cell, which is twice as large as the crystal's primitive cell and folds its bands.", "Excitations within a partly filled d shell can absorb light far below this gap.", "HSE06 with spin–orbit coupling isn't set up here for magnets.", "Spin–orbit coupling, which is left out, may change this gap.", "The remaining notes are on the crystal's structure and ground state.", "r²SCAN+U+rVV10 can choose the wrong magnetic order, or give one to a crystal that really has none."], "structure": {"cell": {"a": 6.75, "b": 6.928, "c": 8.423, "beta": 107.62}, "sites": [["Na", "2e", 0.2145, 0.25, 0.0572], ["Mn", "2e", 0.7622, 0.25, 0.1769], ["In", "2e", 0.2407, 0.25, 0.5594], ["Cl", "2e", 0.5282, 0.25, 0.9056], ["Cl", "2e", 0.5661, 0.25, 0.3644], ["Cl", "4f", -0.0046, 0.494, 0.7816]], "relaxed_in": "r²SCAN+U+rVV10 (U = 1.7 eV on Mn)", "starting_structure": "a calculated one from the Alexandria database"}, "values": {"band_gap_eV": 4.21, "gap_type": "indirect", "least_direct_gap_eV": 4.49, "band_gap_with_spin_orbit_eV": null, "sizes_of_the_largest_moments_within_atomic_spheres_μB": {"Mn": 4.31}}, "ground_state": {"method": "r²SCAN+U+rVV10", "program": "dft", "energy_above_hull_meV_per_atom": 86, "band_gap_eV": 3.6, "magnetic_order": "antiferromagnetic"}, "notes_on_the_results": {"on_the_method": {"known_error": "We have no test on such salts of divalent manganese, and in our tests on ten ionic halides without moments, to which it gave 4 to 6 eV, HSE06 was 1.1 to 2.6 eV narrower than the measured band gap."}}, "run_times": {"this_property": ["HSE06 single point with band energies (28 atoms, 8 k-points, bands at 7 k-points, spin-polarised): 73 s on 32 vCPUs (Intel Xeon)."]}}